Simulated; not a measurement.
{"formula": "BaLa4Cu5O12", "space_group": "P4/m", "property": "band gap", "method": {"name": "HSE06, without phonons or spin–orbit coupling", "program": "dft", "known_error": "In our tests on nine magnetic oxides of copper, HSE06's gap was always wider than the measured one, by 1.4 eV on average."}, "notes": ["Whether the gap is direct is judged in the zone of the magnetic cell, which is twice as large as the crystal's primitive cell and folds its bands.", "Excitations within a partly filled d shell can absorb light far below this gap.", "The remaining notes are on the crystal's structure and ground state.", "r²SCAN binds monovalent Cu in oxides too weakly against divalent Cu and the metal, by about 0.1 eV for each Cu atom in our test against measurement. So it makes Cu₂O unstable against CuO and Cu, though the real one is stable.", "r²SCAN can choose the wrong magnetic order, or give one to a crystal that really has none."], "values": {"band_gap_eV": 2.76, "gap_type": "indirect", "least_direct_gap_eV": 3.08, "sizes_of_the_largest_moments_within_atomic_spheres_μB": {"Cu": 0.67}}, "structure": {"cell": {"a": 8.661, "c": 3.846}, "sites": [["Ba", "1a", 0, 0, 0], ["La", "4j", 0.2022, 0.3733, 0], ["Cu", "1d", 0.5, 0.5, 0.5], ["Cu", "4k", 0.0945, 0.6688, 0.5], ["O", "4j", 0.0901, 0.6533, 0], ["O", "4k", 0.1046, 0.2334, 0.5], ["O", "4k", 0.2881, 0.5558, 0.5]], "relaxed_in": "r²SCAN", "starting_structure": "a calculated one from the Materials Project"}, "ground_state": {"method": "r²SCAN", "program": "dft", "energy_above_hull_meV_per_atom": 6, "band_gap_eV": 0.64, "magnetic_order": "antiferromagnetic"}, "run_times": {"this_property": ["HSE06 single point with band energies (44 atoms, 8 k-points, bands at 4 k-points, spin-polarised): 70 s on 32 vCPUs (AMD EPYC)."]}}